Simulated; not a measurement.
{"formula": "Sr3La", "space_group": "P-6m2", "property": "orbital make-up of the electronic states", "method": {"name": "r²SCAN, with Löwdin's projections of the states", "program": "our DFT code", "known_error": "In our tests on 61 crystals, our DFT code and VASP agreed within 0.05 eV on a centre and 1 point on a share nine times in ten, but another choice of orbitals often changes a share by 10 to 60% of itself, and typically moves a centre by 0.1 eV, or by 0.3 for an early metal's d and 0.7 for a metal's p."}, "notes": ["Our DFT code projects the states on free atoms' orbitals, made orthogonal by Löwdin's method, and our own script averages over energy, so counts and shares are approximate.", "A shell's centre is the mean energy of the middle 80% of its filled states, over all its element's atoms, and its marks are the means around their 10% and 90% points. Its count includes its share of the bonds, so a formally empty shell has one too.", "Energies are from the Fermi level, and states are counted down to −12 eV, or −17 for La 5d. A shell may have gaps between its marks, so its centre is a mean and needn't be a level. Weight in a distant band can pull a mark far out, and the centre too.", "Densities of states are of both spins, and are converged to about 5%, except beside narrow peaks and in dips. Those at the Fermi level are averaged over about 0.1 eV, so beside a steep edge they take in its tail.", "The rest of the states lies in shells that aren't named, such as most elements' outer s, or in no orbital, as between the atoms. Most metals' empty p shells aren't projected on, so their neighbours' counts and shares take in part of that weight.", "The empty d shell of Sr is projected on for the shares, and not for the counts.", "The d shells of Sr and La are wide enough to take in part of the neighbours' states, so their weight in the filled states and at the Fermi level can be too high.", "The f shell of La is empty in the free atom, so its count is mixed in from other states, and its weight in the filled states and at the Fermi level depends much on the projection.", "The remaining notes are on the crystal's structure and ground state.", "r²SCAN can give a metal moments that are too large, or that the real one lacks, and can choose the wrong order."], "caution": "The crystal's structure or ground state is in some doubt; see the notes after the results.", "values": {"filled_shells": {"La 5d": {"electrons_per_atom": 2.5, "centre_eV": -0.72, "lower_mark_eV": -1.4, "upper_mark_eV": -0.3}, "La 4f": {"electrons_per_atom": 0.1, "centre_eV": -0.61, "lower_mark_eV": -1.4, "upper_mark_eV": -0.2}}, "states_at_the_fermi_level_per_eV_per_atom": 0.4, "mean_states_per_eV_per_atom_in_ranges_from_the_fermi_level": {"−1.5 to 0 eV": 1.06, "−0.3 to 0 eV": 0.7, "0 to 0.3 eV": 0.77, "0 to 1.5 eV": 2.23}, "shares_at_the_fermi_level_percent": {"Sr 4d": 52, "La 5d": 26, "La 4f": 3, "the rest": 19}, "states_at_the_fermi_level_per_eV_per_atom_of_its_element": {"Sr 4d": 0.28, "La 5d": 0.42, "La 4f": 0.044}}, "structure": {"cell": {"a": 4.149, "c": 13.704}, "sites": [["Sr", "1a", 0, 0, 0], ["Sr", "2h", "1/3", "2/3", 0.2627], ["La", "1b", 0, 0, 0.5]], "relaxed_in": "r²SCAN", "starting_structure": "a calculated one from the Alexandria database"}, "ground_state": {"method": "r²SCAN", "program": "our DFT code", "energy_above_hull_meV_per_atom": 47, "magnetic_order": "ferromagnetic", "kind_of_order_is_decided_in_this_method": false}, "notes_on_the_results": {"notes": ["Within 1.5 eV of the Fermi level the density of states, per eV and atom and averaged over about 0.1 eV, is highest (8.77) at the upper end of that range. Within 1.5 eV of the Fermi level it is lowest (0.37) at −0.05 eV.", "The remaining notes are on the crystal's structure and ground state.", "The magnetic order is undecided, since an order that lay near or below parallel spins in rougher runs has no final run on this structure.", "A distortion to a lower symmetry shifts atoms by up to 0.04 Å, which is averaged out in the structure that is given."]}, "run_times": {"this_property": ["Our DFT code, r²SCAN single point with density of states, 2 runs (16 atoms, 300 k-points, 972-point k-mesh for the density of states, spin-polarised): 29 to 34 min each on 16 vCPUs (Intel Xeon).", "Of these, the runs added for the analysis of the shells (methods run: r²SCAN) used 7.6 vCPU-hours.", "Of these, the runs added for the analysis of the Fermi level (methods run: r²SCAN) used 8.9 vCPU-hours.", "A calculation may also rest on runs that weren't added for it."]}}